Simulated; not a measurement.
{"formula": "Er2Al3Ge4", "space_group": "Cmce", "property": "electric field gradients and quadrupole couplings", "method": {"name": "r²SCAN", "program": "our DFT code", "known_error": "In our tests on 74 crystals, 83 quadrupole couplings of various elements lay typically 10% from the measured ones, and within 25% four times in five, though small ones can be far off."}, "notes": ["The gradients are for atoms at rest. Vzz is the tensor's principal value of largest size. A coupling is the size of eQVzz/h, for the isotope's tabulated quadrupole moment Q (Stone, IAEA, INDC(NDS)-0833, 2021). A site's number counts its element's sites in the structure's order.", "In our tests on five metals of lanthanides with 4f in the core, each relaxed in both codes, our DFT code's and VASP's gradients at atoms other than the lanthanide and Pt differed by up to a quarter, and small ones and their asymmetries by more.", "Any hyperfine field from the 4f moments of Er is left out.", "The remaining notes are on the crystal's structure and ground state.", "Er is calculated as trivalent, with its 4f electrons held in the core, so their moment and levels are left out. Its PAW file is pslibrary's, regenerated with an added f projector that was set by agreement with VASP."], "caution": "Some of these results are doubtful; see the notes after them.", "structure": {"cell": {"a": 5.996, "b": 14.558, "c": 7.787}, "sites": [["Er", "8f", 0, 0.1144, 0.4192], ["Al", "4a", 0, 0, 0], ["Al", "8e", 0.25, 0.2846, 0.25], ["Ge", "8e", 0.25, 0.4563, 0.25], ["Ge", "8f", 0, 0.1866, 0.0549]], "relaxed_in": "r²SCAN", "starting_structure": "a calculated one from the Materials Project"}, "values": {"sites": {"Er": {"Vzz_1e21_V_per_m2": null}, "Al1": {"Vzz_1e21_V_per_m2": 2.26, "asymmetry": 0.7, "Vzz_axis": "at 85° to its shortest bond (to Ge)", "isotope": "27Al", "quadrupole_coupling_size_MHz": 8.0, "highest_NQR_line_MHz": 2.22}, "Al2": {"Vzz_1e21_V_per_m2": 2.47, "asymmetry": 0.78, "Vzz_axis": "at 90° to its shortest bond (to Ge)", "isotope": "27Al", "quadrupole_coupling_size_MHz": 8.75, "highest_NQR_line_MHz": 2.4}, "Ge1": {"Vzz_1e21_V_per_m2": 9.47, "asymmetry": 0.05, "isotope": "73Ge", "quadrupole_coupling_size_MHz": 44.9, "highest_NQR_line_MHz": 7.48}, "Ge2": {"Vzz_1e21_V_per_m2": 6.32, "asymmetry": 0.49, "isotope": "73Ge", "quadrupole_coupling_size_MHz": 30.0, "highest_NQR_line_MHz": 4.9}}}, "ground_state": {"method": "r²SCAN", "program": "our DFT code", "energy_above_hull_meV_per_atom": 62, "magnetic_order_without_4f_moments": "none"}, "notes_on_the_results": {"notes": ["In 10²¹ V/m², Vzz comes out as −3.85 (asymmetry 0.76) at Er. That isn't given as a value, since the 4f electrons are frozen as a round shell, which leaves out their own gradient.", "By Löwdin's projections, Al1's p orbital along the axis of Vzz holds 0.60 electrons, and the two across it 0.68 each on average; Al2's p orbital along the axis of Vzz holds 0.60 electrons, and the two across it 0.70 each on average. These counts move charge from anions to cations, so they compare only between sites with like neighbours, and to about 0.03 electron. In our tests an imbalance of under 0.2 electron followed the gradient poorly.", "At Ge1 and Ge2, a coarser mesh of k-points may change the gradient by up to a quarter, or by 0.04 × 10²¹ V/m² where it is small."]}, "run_times": {"this_property": ["Our DFT code, r²SCAN single point with electric field gradients, 2 runs (18 atoms): 16 s (300 k-points) and 25 s (600 k-points) on 16 vCPUs (AMD EPYC).", "Our DFT code, r²SCAN single point (18 atoms, 300 k-points): 20 s on 16 vCPUs (AMD EPYC).", "Together these used 16 vCPU-minutes."]}}